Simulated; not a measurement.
{"formula": "Li2NiCl5", "space_group": "Cmcm", "property": "band gap", "method": {"name": "HSE06, without phonons or spin–orbit coupling", "program": "dft", "known_error": "In our tests on 44 magnetic insulators of 3d metals, HSE06 missed the measured gap, mostly an edge of absorption, by 0.7 eV on average, and was usually too wide."}, "notes": ["Whether the gap is direct is judged in the zone of the magnetic cell, which is twice as large as the crystal's primitive cell and folds its bands.", "HSE06 can hold up moments and open a false gap in a compound that is really a metal, as many with one d electron or a mixed valence are.", "The remaining notes are on the crystal's structure and ground state.", "r²SCAN+U+rVV10 can choose the wrong magnetic order, or give one to a crystal that really has none."], "structure": {"cell": {"a": 5.01, "b": 11.721, "c": 11.139}, "sites": [["Li", "8f", 0, 0.1688, 0.0718], ["Ni", "4c", 0, 0.8041, 0.25], ["Cl", "4c", 0, 0.289, 0.25], ["Cl", "8f", 0, 0.0589, 0.6136], ["Cl", "8f", 0, 0.3271, 0.5998]], "relaxed_in": "r²SCAN+U+rVV10 (U = 2.4 eV on Ni)", "starting_structure": "a calculated one from the Alexandria database"}, "values": {"band_gap_eV": 1.16, "gap_type": "indirect", "least_direct_gap_eV": 1.25, "sizes_of_the_largest_moments_within_atomic_spheres_μB": {"Ni": 1.08}}, "ground_state": {"method": "r²SCAN+U+rVV10", "program": "dft", "energy_above_hull_meV_per_atom": 124, "band_gap_eV": 0.36, "magnetic_order": "antiferromagnetic"}, "run_times": {"this_property": ["HSE06 single point with band energies (32 atoms, 12 k-points, bands at 9 k-points, spin-polarised): 69 s on 32 vCPUs (Intel Xeon)."]}}